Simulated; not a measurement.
{"formula": "NaSrB5O9", "space_group": "P2_1/c", "property": "refractive index and optical absorption", "method": {"name": "r²SCAN by independent particles, moved to HSE06's gap, without excitons, local fields, phonons or spin–orbit coupling", "program": "dft", "known_error": "In our tests on 54 crystals with direct gaps over 1.2 eV, it missed the refractive index measured below the gap by 3% on average, while Abbe numbers were about a quarter too high, and absorption near the edge was often only half the measured."}, "notes": ["The onsets share the error of HSE06's gap. In our tests on 19 crystals other than halides to which it gave over 6 eV, HSE06 missed the measured gap, mostly an edge of absorption, by 0.65 eV on average, and was usually too narrow.", "The remaining notes are on the crystal's structure and ground state.", "The gap in r²SCAN is typically 20 to 30% too narrow, by our tests."], "values": {"refractive_index_at_long_wavelengths": 1.58, "electronic_permittivity": 2.48, "refractive_index_at_589_nm": 1.59, "refractive_index_at_589_nm_by_polarisation": {"perpendicular to the ab plane": 1.55, "along b": 1.6, "along a": 1.6}, "birefringence_at_long_wavelengths": 0.045, "birefringence_at_589_nm": 0.046, "abbe_number": 81, "onset_of_direct_absorption_at_1_per_μm_eV": 7.49, "onset_above_band_gap_eV": 0.42, "onset_of_direct_absorption_at_10_per_μm_eV": 8.55, "direct_absorption_at_589_nm_per_μm": 0, "efficiency_of_an_ideal_solar_cell_0.5_μm_thick_by_direct_absorption_percent": 0.0}, "structure": {"cell": {"a": 6.491, "b": 13.95, "c": 8.04, "beta": 106.77}, "sites": [["Na", "4e", 0.0345, 0.085, 0.3497], ["Sr", "4e", 0.3989, 0.7287, 0.4399], ["B", "4e", 0.0558, 0.1441, 0.8685], ["B", "4e", 0.0867, 0.2479, 0.6243], ["B", "4e", 0.287, 0.5498, 0.7362], ["B", "4e", 0.3395, 0.1125, 0.7291], ["B", "4e", 0.4061, 0.5572, 0.1626], ["O", "4e", 0.0167, 0.726, 0.7549], ["O", "4e", 0.0119, 0.1715, 0.0311], ["O", "4e", 0.0727, 0.5588, 0.7002], ["O", "4e", 0.2496, 0.1916, 0.6003], ["O", "4e", 0.2698, 0.0208, 0.6449], ["O", "4e", 0.2813, 0.1268, 0.8872], ["O", "4e", 0.3323, 0.6469, 0.1433], ["O", "4e", 0.3719, 0.0393, 0.2921], ["O", "4e", 0.4215, 0.6248, 0.7268]], "relaxed_in": "r²SCAN", "starting_structure": "a calculated one from the Materials Project"}, "ground_state": {"method": "r²SCAN", "program": "dft", "energy_above_hull_meV_per_atom": 0, "magnetic_order": "none"}, "notes_on_the_results": {"notes": ["Every transition is moved up by 1.19 eV, which makes the least direct gap 7.09 eV, as in HSE06. That is also its band gap, to within 0.02 eV.", "The transition across r²SCAN's least direct gap, at Γ, is weak: its Kane energy 2|p|²/m is 0.15 eV, as a mean over polarisations. The first transition at that point whose mean Kane energy is 1 eV or more lies 1.69 eV higher.", "Direct absorption that is under 1 per μm, but can still matter in a thick piece, begins at the least direct gap of 7.09 eV.", "Some polarisation reaches 1 per μm at 7.36 eV, and at 7.73 eV all of them do, a spread of 0.37 eV. The first polarisation lies at 28° from a and the last at 7° from c, 85° apart.", "Up to 14 eV, the mean ε₂, smoothed by 0.1 eV, has peaks of 2.3 at 11.3 eV and 2.3 at 12.5 eV."]}, "run_times": {"this_property": ["HSE06 single point with band energies (64 atoms, 10 k-points, bands at 7 k-points): 31 s on 32 vCPUs (AMD EPYC).", "r²SCAN single point with independent-particle optics (64 atoms, 24 k-points, 12-point k-mesh for the optics, 369 bands, k·p interpolation between the k-points): 74 s on 16 vCPUs (AMD EPYC).", "r²SCAN single point with independent-particle optics (64 atoms, 24 k-points, 1 k-point for the optics, 136 empty bands): 38 s on 16 vCPUs (AMD EPYC).", "Together these used 46 vCPU-minutes."]}}